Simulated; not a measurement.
{"formula": "SrPdGa2Si", "space_group": "Imm2", "property": "electric field gradients and quadrupole couplings", "method": {"name": "r²SCAN", "program": "our DFT code", "known_error": "In our tests on 74 crystals, 83 quadrupole couplings of various elements lay typically 10% from the measured ones, and within 25% four times in five, though small ones can be far off."}, "notes": ["The gradients are for atoms at rest. Vzz is the tensor's principal value of largest size. A coupling is the size of eQVzz/h, for the isotope's tabulated quadrupole moment Q (Stone, IAEA, INDC(NDS)-0833, 2021). A site's number counts its element's sites in the structure's order.", "The gradient at Pd is what is left of large parts that cancel. In our repeats of gradients over 0.3 × 10²¹ V/m² that passed our other checks, our DFT code's and VASP's sizes differed by over a quarter at 3 of 36 sites of Pd and 12 of 55 of Pt."], "caution": "Some of these results are doubtful; see the notes after them.", "values": {"sites": {"Sr": {"Vzz_1e21_V_per_m2": 0.84, "asymmetry": 0.58, "isotope": "87Sr", "quadrupole_coupling_size_MHz": 6.19, "highest_NQR_line_MHz": 1.0}, "Pd": {"Vzz_1e21_V_per_m2": 3.31, "asymmetry": 0.2, "isotope": "105Pd", "quadrupole_coupling_size_MHz": 52.9, "highest_NQR_line_MHz": 15.7}, "Ga1": {"Vzz_1e21_V_per_m2": 1.05, "asymmetry": 0.61, "Vzz_axis": "along b", "isotope": "69Ga", "quadrupole_coupling_size_MHz": 4.34, "highest_NQR_line_MHz": 2.3}, "Ga2": {"Vzz_1e21_V_per_m2": -4.04, "asymmetry": 0.38, "Vzz_axis": "along c", "isotope": "69Ga", "quadrupole_coupling_size_MHz": 16.7, "highest_NQR_line_MHz": 8.55}, "Si": {"Vzz_1e21_V_per_m2": -1.73, "asymmetry": 0.42}}}, "structure": {"cell": {"a": 4.212, "b": 4.301, "c": 10.693}, "sites": [["Sr", "2a", 0, 0, 0], ["Pd", "2b", 0, 0.5, 0.2595], ["Ga", "2a", 0, 0, 0.6157], ["Ga", "2b", 0, 0.5, 0.7492], ["Si", "2a", 0, 0, 0.3793]], "relaxed_in": "r²SCAN", "starting_structure": "a calculated one from the Alexandria database"}, "ground_state": {"method": "r²SCAN", "program": "our DFT code", "energy_above_hull_meV_per_atom": 18, "magnetic_order": "none"}, "notes_on_the_results": {"notes": ["At Ga1, a coarser mesh of k-points changes the gradient by 9%.", "By Löwdin's projections, Ga1's p orbital along the axis of Vzz holds 0.73 electrons, and the two across it 0.76 each on average; Ga2's p orbital along the axis of Vzz holds 0.78 electrons, and the two across it 0.71 each on average. These counts move charge from anions to cations, so they compare only between sites with like neighbours, and to about 0.03 electron. In our tests an imbalance of under 0.2 electron followed the gradient poorly.", "At Sr, Pd and Si, a coarser mesh of k-points may change the gradient by up to a quarter, or by 0.04 × 10²¹ V/m² where it is small."]}, "run_times": {"this_property": ["Our DFT code, r²SCAN single point with electric field gradients (5 atoms, 4,000 k-points): 23 s on 16 vCPUs (AMD EPYC).", "Our DFT code, r²SCAN single point with electric field gradients (5 atoms, 1,944 k-points): 37 s on 4 vCPUs (AMD EPYC).", "Our DFT code, r²SCAN single point (5 atoms, 864 k-points): 29 s on 4 vCPUs (AMD EPYC).", "Together these used 11 vCPU-minutes."]}}